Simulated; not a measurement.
{"material": "Sc₃In on Ge(111)", "family": "metallic compounds on silicon and germanium", "design": {"semiconductor": "Ge", "face": "(111)", "contact": "Sc3In"}, "name": "Sc₃In on Ge(111)", "semiconductor": "Ge", "semiconductor_face": "(111)", "contact": "Sc3In", "contact_structure": "relaxed from COD 2310365", "contact_space_group": "P6_3/mmc", "spin": "none, so any magnetic order is left out", "terminating_element": null, "segregated_element": null, "method": "Periodic cells of alternating semiconductor and contact, each with two interfaces and its own orientation of the contact, which takes the strain. The learned potential PET-MAD chose each cell's endings and arrangement. Our DFT code then relaxed all but the semiconductor's middle in r²SCAN (PAW, 480 eV). A barrier joins r²SCAN's Fermi level to the bulk's HSE06 band edges through the electrostatic potential in that middle, with spin–orbit coupling in the valence edge. It and the interface energy are means of the cell's two interfaces. The interface energy is against the bulk semiconductor and the strained contact, whose strain energy is the learned potential's, at the chemical potentials given, which are in the middle of any range that is left free, and against the pure element for any added atoms. That with no reservoir has each cell at the potentials that favour it least, of those that the two crystals allow. A relaxation has settled once its forces are under 0.12 eV/Å and the next step promises under 0.03 eV, or once they are under 0.35 eV/Å and two steps have gained under 0.03 eV.", "check_against_measurements": {"summary": "This method failed its comparison with measurements on such contacts. Against published barriers of 12 compound contacts on Si and Ge, half of them sputtered nitrides and most with one reading, it was 0.30 eV off (root mean square). The difference between two contacts was 0.36 eV off, which is worse than the 0.26 eV of predicting none, and had the right sign in only 7 of 18 pairs that differ by 0.2 eV or more. Three of the nitrides, including the worst miss, had an amorphous layer at the interface, which the calculation lacks, but it fails without them too. SiGe and interface energies are unchecked. So these values are this method's, and aren't known to be a real contact's.", "properties": {}}, "known_limit": "In the comparison with measurements, six of the seven contacts on Ge whose electron barriers were calculated under 0.35 eV measure 0.49 to 0.60 eV. So a low calculated electron barrier on Ge, or a high one for holes, is probably not a real contact's.", "notes": ["every interface is clean and at 0 K; the search lets the outer 3 to 4 Å of each crystal mix, which for a reactive metal can take up most or all of the contact, as that may be only 11 Å thick", "the search is short and can miss the lowest arrangement, and the barriers have no image lowering or band bending", "the k-mesh is shifted to leave out the zone's centre, so states at a band's very edge aren't sampled; a negative barrier means that the Fermi level lies in the band, and its size is rough", "VASP supplied the band edges' small steps from the k-mesh to the true extrema, and the spin–orbit shift"], "caution": "Some of these results are doubtful; see the notes after them.", "electron_barrier_eV": 0.38, "hole_barrier_eV": 0.27, "hse06_band_gap_eV": 0.65, "interface_energy_J_per_m2": -1.08, "interface_energy_with_no_reservoir_J_per_m2": -1.02, "values_are": "means over the cells", "cells_without_a_result": 0, "barrier_standard_error_eV": 0.14, "barrier_standard_error_is": "from the 0.14 eV by which such a contact's cells usually scatter", "chemical_potentials_against_the_elements_eV": {"Ge": 0.0, "Sc": -0.24, "In": -0.73}, "cells": [{"contact_face": "(0001)", "contact_strains_percent": [-4.7, -4.7], "area_angstrom2": 97.6, "formula": "Ge110In20Sc63", "electron_barrier_eV": 0.38, "hole_barrier_eV": 0.27, "interface_energy_J_per_m2": -1.08, "rough_electron_barriers_at_the_semiconductors_upper_and_lower_faces_from_the_field_in_its_middle_eV": [0.51, 0.26], "depth_of_the_deepest_atom_whose_bonding_differs_from_the_bulks_angstrom": 4.2, "k_mesh": [4, 4, 1], "largest_force_eV_per_angstrom": 0.071, "relaxation_settled": true, "thickest_mixed_layer_angstrom": 4.3, "contact_atoms": 83, "contact_atoms_over_3.6_angstrom_from_the_semiconductors": 42, "structure_from_the_learned_potential": {"lattice_angstrom": [[-2.007, 10.427, 0.0], [-8.027, -6.951, 0.0], [-0.621, 5.001, 43.79]], "species": ["In", "Sc", "Sc", "Sc", "Sc", "In", "Sc", "In", "Sc", "Sc", "Sc", "Sc", "Ge", "In", "Ge", "Sc", "Ge", "In", "Sc", "Sc", "Sc", "Sc", "Ge", "Ge", "Ge", "Sc", "Ge", "Ge", "Ge", "Ge", "Ge", "Sc", "Sc", "Ge", "Sc", "Sc", "Sc", "Ge", "Ge", "Ge", "Ge", "Ge", "Ge", "Ge", "Ge", "Ge", "Ge", "Ge", "Ge", "Ge", "Ge", "Ge", "Ge", "Ge", "Ge", "Ge", "Ge", "Ge", "Ge", "Ge", "Ge", "Ge", "Ge", "Ge", "Ge", "Ge", "Ge", "Ge", "Ge", "Ge", "Ge", "Ge", "Ge", "Ge", "Ge", "Ge", "Ge", "Ge", "Ge", "Ge", "Ge", "Ge", "Ge", "Ge", "Ge", "Ge", "Ge", "Ge", "Ge", "Ge", "Ge", "Ge", "Ge", "Ge", "Ge", "Ge", "Ge", "Ge", "Ge", "Ge", "Ge", "Ge", "Ge", "Ge", "Ge", "Ge", "Ge", "Ge", "Ge", "Ge", "Ge", "Ge", "Ge", "Ge", "Ge", "Ge", "Ge", "Ge", "Ge", "Ge", "Ge", "Ge", "Ge", "Ge", "Ge", "Ge", "Ge", "Ge", "Ge", "Sc", "Ge", "Sc", "In", "Sc", "Sc", "Sc", "In", "Sc", "Sc", "Ge", "Ge", "Ge", "In", "Ge", "Ge", "Sc", "Sc", "Sc", "Sc", "Sc", "Sc", "Sc", "Sc", "Sc", "In", "In", "In", "In", "In", "In", "Sc", "Sc", "Sc", "Sc", "Sc", "Sc", "Sc", "Sc", "Sc", "In", "In", "In", "Sc", "Sc", "Sc", "Sc", "Sc", "Sc", "Sc", "Sc", "Sc", "In", "In", "In", "Sc", "Sc", "Sc", "Sc", "Sc", "Sc", "Sc", "Sc", "Sc"], "cartesian_positions_angstrom": [[-8.561, -2.454, -16.811], [-7.465, 0.449, -16.77], [-1.504, 1.556, -16.669], [-5.505, -1.922, -16.758], [-6.482, -4.77, -16.664], [-6.496, 3.296, -16.522], [-5.323, 6.162, -16.639], [-2.489, -1.467, -16.482], [-9.576, 2.626, -16.477], [-3.413, 3.857, -16.124], [-4.289, 0.865, -15.885], [-2.19, 6.661, -14.901], [-7.868, -5.786, -14.684], [-6.316, -0.379, -14.276], [-2.534, 2.172, -14.114], [-7.618, -3.067, -14.068], [-4.636, 5.295, -14.069], [-8.291, 1.811, -13.921], [-7.384, 4.822, -13.781], [-4.137, -2.622, -13.82], [-1.415, -0.731, -13.527], [-5.246, 2.596, -13.318], [-3.946, 0.133, -12.874], [-8.54, -0.886, -12.61], [-3.755, 7.106, -12.602], [-2.524, 4.319, -12.276], [-8.354, -4.724, -12.119], [-5.812, -1.512, -11.831], [-5.853, -3.904, -11.684], [-7.376, 3.041, -11.526], [-9.913, 3.391, -11.188], [-5.38, 5.58, -11.066], [-1.831, 7.635, -10.811], [-4.384, 3.101, -10.741], [-2.5, 1.194, -10.721], [-6.0, 0.843, -10.548], [-7.941, -2.345, -10.339], [-2.125, 3.541, -8.939], [-4.0, 6.92, -8.849], [-5.929, -3.518, -8.79], [-4.017, -0.08, -8.758], [-0.024, 0.014, -8.67], [-8.034, 0.004, -8.686], [-5.921, 3.488, -8.668], [-3.948, -2.35, -7.826], [-8.005, 4.63, -7.842], [-2.062, 1.216, -7.816], [-2.049, 8.091, -7.796], [-3.964, 4.694, -7.758], [-5.984, 1.144, -7.746], [-8.011, -2.356, -7.715], [-8.027, -2.317, -5.325], [-2.007, 8.11, -5.325], [-6.02, 1.158, -5.325], [-8.027, 4.634, -5.325], [-2.007, 1.158, -5.325], [-4.013, 4.634, -5.325], [-4.013, -2.317, -5.325], [-6.02, -1.158, -4.506], [-8.027, 2.317, -4.506], [-4.013, 2.317, -4.506], [-6.02, 5.793, -4.506], [-8.027, -4.634, -4.506], [-2.007, 5.793, -4.506], [-2.007, -1.158, -4.506], [-6.02, -1.158, -2.048], [-8.027, 2.317, -2.048], [-4.013, 2.317, -2.048], [-6.02, 5.793, -2.048], [-8.027, -4.634, -2.048], [-2.007, 5.793, -2.048], [-2.007, -1.158, -2.048], [-4.013, 0.0, -1.229], [-6.02, 3.476, -1.229], [-2.007, 3.476, -1.229], [-4.013, 6.951, -1.229], [-6.02, -3.476, -1.229], [-8.027, 0.0, -1.229], [-2.007, 10.427, -1.229], [-4.013, 0.0, 1.229], [-6.02, 3.476, 1.229], [-2.007, 3.476, 1.229], [-4.013, 6.951, 1.229], [-6.02, -3.476, 1.229], [-8.027, 0.0, 1.229], [0.0, 0.0, 1.229], [-2.007, 1.158, 2.048], [-4.013, 4.634, 2.048], [-8.027, -2.317, 2.048], [-2.007, 8.11, 2.048], [-4.013, -2.317, 2.048], [-6.02, 1.158, 2.048], [-8.027, 4.634, 2.048], [-2.007, 1.158, 4.506], [-4.013, 4.634, 4.506], [-8.027, -2.317, 4.506], [-2.007, 8.11, 4.506], [-4.013, -2.317, 4.506], [-6.02, 1.158, 4.506], [-8.027, 4.634, 4.506], [-8.027, -4.634, 5.325], [-2.007, 5.793, 5.325], [-6.02, -1.158, 5.325], [-8.027, 2.317, 5.325], [-2.007, -1.158, 5.325], [-4.013, 2.317, 5.325], [-6.02, 5.793, 5.325], [-5.994, -1.156, 7.737], [-8.079, 2.338, 7.742], [-6.028, 5.743, 7.752], [-3.958, 2.27, 7.8], [-2.015, 5.791, 7.822], [-2.057, -1.093, 7.843], [-8.027, -4.624, 7.881], [-6.001, 3.371, 8.519], [-4.066, 6.982, 8.522], [-7.991, 0.032, 8.544], [-5.967, -3.451, 8.622], [-2.007, 3.507, 8.765], [-2.016, 10.426, 8.768], [-4.096, -0.001, 8.78], [-6.017, 2.628, 10.843], [-4.745, 6.752, 10.849], [-5.185, -3.026, 10.935], [-7.474, 0.45, 10.904], [-1.902, 4.075, 11.189], [-4.851, -0.397, 11.249], [-9.804, 3.447, 11.303], [-7.538, 4.472, 11.708], [-2.014, 6.728, 11.819], [-0.979, 1.959, 12.268], [-4.698, 4.466, 12.341], [-2.174, -1.627, 12.431], [-7.268, -2.041, 12.512], [-6.288, 1.213, 13.275], [-4.803, -3.61, 13.626], [-2.926, 0.765, 13.8], [-9.6, 2.206, 13.985], [-2.112, 3.99, 13.941], [-3.691, 6.57, 14.132], [-7.58, -4.345, 14.276], [-8.708, -0.526, 14.297], [-7.184, 3.971, 14.304], [-5.286, -1.045, 14.403], [-4.576, 2.943, 14.615], [-2.451, -1.701, 15.696], [-5.174, 5.621, 16.168], [-8.18, -2.7, 16.372], [-7.259, 0.129, 16.449], [-1.183, 1.233, 16.375], [-4.283, 0.686, 16.415], [-2.285, 6.562, 16.614], [-6.279, -5.158, 16.66], [-6.298, 2.909, 16.809], [-5.218, -2.356, 16.744], [-3.1, 3.57, 16.845], [-9.395, 2.421, 16.9], [-6.588, 4.718, 19.272], [-8.612, -1.09, 19.228], [-2.565, 0.078, 19.198], [-7.657, 1.782, 19.285], [-1.524, 2.949, 19.23], [-3.486, -2.829, 19.019], [-7.595, -6.285, 19.322], [-3.601, 5.252, 19.271], [-5.575, -0.503, 19.2], [-2.608, 8.195, 19.347], [-4.536, 2.368, 19.289], [-6.568, -3.346, 19.265], [-9.28, 2.391, 21.913], [-3.235, 3.561, 21.915], [-5.26, -2.243, 21.859], [-6.257, 3.0, 21.849], [-8.281, -2.826, 21.928], [-2.303, -1.669, 21.906], [-5.25, 5.908, 21.936], [-7.264, 0.053, 21.888], [-1.276, 1.232, 21.949], [-6.257, -5.144, 21.91], [-2.228, 6.428, 21.956], [-4.252, 0.642, 21.831], [-6.576, 4.721, 24.448], [-8.572, -1.074, 24.564], [-2.566, 0.044, 24.464], [-7.605, 1.862, 24.481], [-1.557, 2.916, 24.752], [-3.474, -2.896, 24.91], [-7.628, -6.23, 24.597], [-3.586, 5.2, 24.719], [-5.493, -0.514, 24.529], [-2.573, 8.23, 24.539], [-4.546, 2.357, 24.429], [-6.535, -3.301, 24.509]]}, "structure_relaxed_in_r2scan": {"lattice_angstrom": [[-2.007, 10.427, 0.0], [-8.027, -6.951, 0.0], [-0.703, 4.966, 43.799]], "species": ["In", "Sc", "Sc", "Sc", "Sc", "In", "Sc", "In", "Sc", "Sc", "Sc", "Sc", "Ge", "In", "Ge", "Sc", "Ge", "In", "Sc", "Sc", "Sc", "Sc", "Ge", "Ge", "Ge", "Sc", "Ge", "Ge", "Ge", "Ge", "Ge", "Sc", "Sc", "Ge", "Sc", "Sc", "Sc", "Ge", "Ge", "Ge", "Ge", "Ge", "Ge", "Ge", "Ge", "Ge", "Ge", "Ge", "Ge", "Ge", "Ge", "Ge", "Ge", "Ge", "Ge", "Ge", "Ge", "Ge", "Ge", "Ge", "Ge", "Ge", "Ge", "Ge", "Ge", "Ge", "Ge", "Ge", "Ge", "Ge", "Ge", "Ge", "Ge", "Ge", "Ge", "Ge", "Ge", "Ge", "Ge", "Ge", "Ge", "Ge", "Ge", "Ge", "Ge", "Ge", "Ge", "Ge", "Ge", "Ge", "Ge", "Ge", "Ge", "Ge", "Ge", "Ge", "Ge", "Ge", "Ge", "Ge", "Ge", "Ge", "Ge", "Ge", "Ge", "Ge", "Ge", "Ge", "Ge", "Ge", "Ge", "Ge", "Ge", "Ge", "Ge", "Ge", "Ge", "Ge", "Ge", "Ge", "Ge", "Ge", "Ge", "Ge", "Ge", "Ge", "Ge", "Ge", "Ge", "Sc", "Ge", "Sc", "In", "Sc", "Sc", "Sc", "In", "Sc", "Sc", "Ge", "Ge", "Ge", "In", "Ge", "Ge", "Sc", "Sc", "Sc", "Sc", "Sc", "Sc", "Sc", "Sc", "Sc", "In", "In", "In", "In", "In", "In", "Sc", "Sc", "Sc", "Sc", "Sc", "Sc", "Sc", "Sc", "Sc", "In", "In", "In", "Sc", "Sc", "Sc", "Sc", "Sc", "Sc", "Sc", "Sc", "Sc", "In", "In", "In", "Sc", "Sc", "Sc", "Sc", "Sc", "Sc", "Sc", "Sc", "Sc"], "cartesian_positions_angstrom": [[-8.536, -2.458, -16.81], [-7.462, 0.44, -16.744], [-1.451, 1.539, -16.644], [-5.49, -1.959, -16.722], [-6.447, -4.783, -16.666], [-6.448, 3.287, -16.506], [-5.271, 6.149, -16.593], [-2.451, -1.468, -16.485], [-9.518, 2.656, -16.473], [-3.374, 3.806, -16.03], [-4.299, 0.86, -15.916], [-2.187, 6.691, -14.876], [-7.802, -5.803, -14.655], [-6.306, -0.406, -14.3], [-2.504, 2.09, -14.068], [-7.648, -3.06, -14.06], [-4.607, 5.284, -14.017], [-8.253, 1.828, -13.909], [-7.34, 4.843, -13.764], [-4.131, -2.636, -13.801], [-1.423, -0.716, -13.584], [-5.231, 2.563, -13.318], [-3.946, 0.096, -12.899], [-8.544, -0.838, -12.584], [-3.734, 7.104, -12.571], [-2.51, 4.282, -12.244], [-8.317, -4.706, -12.046], [-5.861, -1.482, -11.851], [-5.836, -3.865, -11.667], [-7.342, 3.069, -11.486], [-9.974, 3.401, -11.207], [-5.364, 5.618, -11.012], [-1.818, 7.656, -10.764], [-4.412, 3.079, -10.759], [-2.545, 1.181, -10.773], [-6.032, 0.852, -10.538], [-7.947, -2.356, -10.351], [-2.197, 3.564, -9.006], [-4.032, 6.918, -8.803], [-5.928, -3.509, -8.767], [-4.044, -0.056, -8.748], [-0.054, 0.022, -8.676], [-8.046, -0.031, -8.659], [-5.996, 3.464, -8.693], [-3.959, -2.329, -7.812], [-8.036, 4.625, -7.833], [-2.09, 1.237, -7.835], [-2.06, 8.082, -7.795], [-4.016, 4.668, -7.756], [-6.014, 1.138, -7.736], [-8.068, -2.387, -7.725], [-8.027, -2.317, -5.325], [-2.007, 8.11, -5.325], [-6.02, 1.158, -5.325], [-8.027, 4.634, -5.325], [-2.007, 1.158, -5.325], [-4.013, 4.634, -5.325], [-4.013, -2.317, -5.325], [-6.02, -1.158, -4.506], [-8.027, 2.317, -4.506], [-4.013, 2.317, -4.506], [-6.02, 5.793, -4.506], [-8.027, -4.634, -4.506], [-2.007, 5.793, -4.506], [-2.007, -1.158, -4.506], [-6.02, -1.158, -2.048], [-8.027, 2.317, -2.048], [-4.013, 2.317, -2.048], [-6.02, 5.793, -2.048], [-8.027, -4.634, -2.048], [-2.007, 5.793, -2.048], [-2.007, -1.158, -2.048], [-4.013, 0.0, -1.229], [-6.02, 3.476, -1.229], [-2.007, 3.476, -1.229], [-4.013, 6.951, -1.229], [-6.02, -3.476, -1.229], [-8.027, 0.0, -1.229], [-2.007, 10.427, -1.229], [-4.013, 0.0, 1.229], [-6.02, 3.476, 1.229], [-2.007, 3.476, 1.229], [-4.013, 6.951, 1.229], [-6.02, -3.476, 1.229], [-8.027, 0.0, 1.229], [0.0, 0.0, 1.229], [-2.007, 1.158, 2.048], [-4.013, 4.634, 2.048], [-8.027, -2.317, 2.048], [-2.007, 8.11, 2.048], [-4.013, -2.317, 2.048], [-6.02, 1.158, 2.048], [-8.027, 4.634, 2.048], [-2.007, 1.158, 4.506], [-4.013, 4.634, 4.506], [-8.027, -2.317, 4.506], [-2.007, 8.11, 4.506], [-4.013, -2.317, 4.506], [-6.02, 1.158, 4.506], [-8.027, 4.634, 4.506], [-8.027, -4.634, 5.325], [-2.007, 5.793, 5.325], [-6.02, -1.158, 5.325], [-8.027, 2.317, 5.325], [-2.007, -1.158, 5.325], [-4.013, 2.317, 5.325], [-6.02, 5.793, 5.325], [-5.993, -1.157, 7.731], [-8.08, 2.334, 7.738], [-6.047, 5.746, 7.759], [-3.972, 2.285, 7.798], [-2.02, 5.792, 7.818], [-2.059, -1.102, 7.842], [-8.021, -4.625, 7.879], [-6.015, 3.377, 8.526], [-4.072, 6.975, 8.52], [-7.989, 0.025, 8.516], [-5.97, -3.443, 8.633], [-2.003, 3.502, 8.729], [-2.011, 10.424, 8.743], [-4.093, 0.006, 8.755], [-6.086, 2.564, 10.844], [-4.766, 6.768, 10.86], [-5.16, -2.974, 10.948], [-7.53, 0.448, 10.883], [-1.883, 4.038, 11.153], [-4.876, -0.383, 11.178], [-9.798, 3.445, 11.271], [-7.56, 4.447, 11.758], [-2.056, 6.669, 11.785], [-1.009, 1.928, 12.271], [-4.708, 4.404, 12.263], [-2.164, -1.626, 12.444], [-7.268, -2.036, 12.446], [-6.226, 1.182, 13.24], [-4.854, -3.657, 13.657], [-2.863, 0.708, 13.84], [-9.549, 2.173, 13.927], [-2.099, 4.021, 13.916], [-3.674, 6.527, 14.115], [-7.603, -4.332, 14.265], [-8.696, -0.514, 14.256], [-7.15, 3.897, 14.335], [-5.281, -1.052, 14.38], [-4.546, 2.933, 14.578], [-2.444, -1.712, 15.721], [-5.173, 5.622, 16.179], [-8.163, -2.671, 16.36], [-7.253, 0.179, 16.422], [-1.166, 1.248, 16.369], [-4.265, 0.68, 16.415], [-2.257, 6.56, 16.613], [-6.271, -5.142, 16.65], [-6.246, 2.919, 16.84], [-5.206, -2.348, 16.73], [-3.101, 3.564, 16.821], [-9.383, 2.439, 16.867], [-6.59, 4.737, 19.273], [-8.61, -1.085, 19.226], [-2.554, 0.078, 19.198], [-7.674, 1.786, 19.263], [-1.53, 2.958, 19.23], [-3.503, -2.815, 19.052], [-7.581, -6.293, 19.304], [-3.603, 5.235, 19.25], [-5.566, -0.515, 19.196], [-2.613, 8.194, 19.31], [-4.506, 2.386, 19.279], [-6.569, -3.334, 19.238], [-9.277, 2.4, 21.92], [-3.225, 3.562, 21.925], [-5.239, -2.247, 21.876], [-6.247, 3.025, 21.855], [-8.266, -2.804, 21.924], [-2.296, -1.643, 21.902], [-5.24, 5.892, 21.943], [-7.268, 0.036, 21.902], [-1.285, 1.22, 21.946], [-6.235, -5.138, 21.925], [-2.21, 6.44, 21.947], [-4.243, 0.647, 21.851], [-6.565, 4.726, 24.506], [-8.578, -1.076, 24.578], [-2.567, 0.048, 24.501], [-7.631, 1.868, 24.49], [-1.559, 2.926, 24.73], [-3.496, -2.864, 24.854], [-7.628, -6.235, 24.602], [-3.578, 5.206, 24.709], [-5.495, -0.519, 24.587], [-2.577, 8.22, 24.545], [-4.534, 2.363, 24.496], [-6.528, -3.287, 24.536]]}}], "notes_on_the_results": {"notes": ["at electron barriers under 0.28 eV the Fermi level is inside r²SCAN's own conduction band, whose electrons may hold the barrier up", "in its cell the two crystals have mixed, so the interface isn't abrupt: the barrier there is that of the mixed layer found, and not of the contact's own crystal and face, and the interface energy includes the heat of that reaction, as far as this thin cell and short search let it go", "the search could add or remove atoms at the chemical potentials given, as if from a reservoir, and the interface energy includes what that gained; had the two crystals been their only source, with pure elements left over, the same cells would give −1.02 J/m², or less if those elements reacted in turn"]}, "run_times": ["structure search with the learned potential PET-MAD (193 atoms): 1,169 s on 16 vCPUs (AMD EPYC).", "r²SCAN relaxation in our DFT code (193 atoms): 222 s on 60 vCPUs (AMD EPYC).", "r²SCAN single point in our DFT code (193 atoms): 1,160 s on 60 vCPUs (AMD EPYC)."]}